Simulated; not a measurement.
{"formula": "YIrAl4Ge2", "space_group": "R-3m", "property": "electric field gradients and quadrupole couplings", "method": {"name": "r²SCAN", "program": "dft", "known_error": "These runs use's own PAW data, which differ from the ground state's."}, "notes": ["The gradients are for atoms at rest. Vzz is the tensor's principal value of largest size. A coupling is the size of eQVzz/h, for the isotope's tabulated quadrupole moment Q (Stone, IAEA, INDC(NDS)-0833, 2021). A site's number counts its element's sites in the structure's order.", "Spin–orbit coupling is left out, which can move the gradients at and beside Ir. In our tests it moved some heavy elements' by next to nothing, and Bi's in Bi₂Se₃ by over half."], "caution": "Some of these results are doubtful; see the notes after them.", "structure": {"cell": {"a": 4.11, "c": 31.561}, "sites": [["Y", "3a", 0, 0, 0], ["Ir", "3b", 0, 0, 0.5], ["Al", "6c", 0, 0, 0.1926], ["Al", "6c", 0, 0, 0.4203], ["Ge", "6c", 0, 0, 0.278]], "relaxed_in": "r²SCAN", "starting_structure": "a guess, made by putting other elements into another crystal's structure, and relaxing or resizing it with learned potentials"}, "values": {"sites": {"Y": {"Vzz_1e21_V_per_m2": 1.29, "asymmetry": 0.0}, "Ir": {"Vzz_1e21_V_per_m2": -25.6, "asymmetry": 0.0, "Vzz_axis": "along c (towards a neighbouring Al)", "isotope": "191Ir", "quadrupole_coupling_size_MHz": 504, "highest_NQR_line_MHz": 252}, "Al1": {"Vzz_1e21_V_per_m2": 2.42, "asymmetry": 0.0, "isotope": "27Al", "quadrupole_coupling_size_MHz": 8.58, "highest_NQR_line_MHz": 2.57}, "Al2": {"Vzz_1e21_V_per_m2": -2.82, "asymmetry": 0.0, "isotope": "27Al", "quadrupole_coupling_size_MHz": 9.98, "highest_NQR_line_MHz": 3.0}, "Ge": {"Vzz_1e21_V_per_m2": -1.42, "asymmetry": 0.0, "isotope": "73Ge", "quadrupole_coupling_size_MHz": 6.74, "highest_NQR_line_MHz": 1.12}}}, "ground_state": {"method": "r²SCAN", "program": "dft", "energy_above_hull_meV_per_atom": 0, "magnetic_order": "none"}, "notes_on_the_results": {"notes": ["By Löwdin's projections in the DFT code, Ir's d orbitals hold 8.32 electrons, and dxy + dx²−y² − (dxz + dyz)/2 − dz² is +0.02, with z along the axis of Vzz. These counts move charge from anions to cations, so they compare only between sites with like neighbours, and to about 0.03 electron. A positive imbalance makes Vzz more positive, but uneven p orbitals, which aren't counted, often outweigh it.", "The gradient at Ir is less sure than the known error says.", "At Y, Al1, Al2 and Ge, a coarser mesh of k-points may change the gradient by up to a quarter, or by 0.04 × 10²¹ V/m² where it is small."]}, "run_times": {"this_property": ["r²SCAN single point with electric field gradients (8 atoms, 2,646 k-points): 89 s on 4 vCPUs (Intel Xeon).", "r²SCAN single point with electric field gradients on a coarser k-mesh as a check (8 atoms, 1,250 k-points): 22 s on 4 vCPUs (Intel Xeon).", "r²SCAN single point (8 atoms, 722 k-points): 14 s on 4 vCPUs (AMD EPYC).", "Together these used 8.3 vCPU-minutes."]}}